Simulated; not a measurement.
{"formula": "Mg2HgTe3", "space_group": "Cc", "property": "doping limits", "method": {"name": "r²SCAN+rVV10 supercells of the charged native defects, at one k-point, corrected for their size, and set against HSE06's band edges", "program": "VASP 6.6.1, with our DFT code for the band edges and the permittivity, and pydefect 0.10.1 for the correction", "known_error": "Where two crystals' limits differed by 0.75 eV or more, the one with the lower value had reached the higher measured carrier density in 26 of 26 p-type pairs, mostly against three oxides, and 36 of 47 n-type ones, and in wide gaps the limits can be too hopeful by 0.7 eV or more."}, "notes": ["The limits are from vacancies of Mg, Hg and Te; interstitial Mg, Hg and Te; the antisites Te on Mg, Te on Hg, Mg on Te and Hg on Te. Net charges are in brackets, with any spin. With its electrons paired, each is taken at its usual charges, or, if it has none, at growing charges of both signs, up to one that is too great for it, and beyond 4 only as far as its ions' full charges lead. Unpaired electrons are tried where one of those states has a level for them. A listed state needn't be the defect's stable one anywhere in the gap, and at a high charge may include carriers that the host traps beside it. The supercell has 48 atoms, and its images lie 12.1 Å apart. There, at one mean-value k-point, away from Γ, VASP relaxed 83 defect structures with PBEsol, and then, with r²SCAN+rVV10, each defect's best at each charge that it held. A relaxation stops, often at its first step in the second functional, once it is predicted to gain under 4 meV more in the first or 8 meV in the second, and that gain is counted. One that runs out of steps may have up to 50 meV left. The size correction (after Kumagai and Oba) uses a static permittivity of 10.3 to 11.1 by axis.", "A limit is the Fermi level at which the first of these native defects costs nothing, and says nothing of whether a dopant dissolves or is shallow.", "The remaining notes are on the crystal's structure and ground state.", "The gap in r²SCAN+rVV10 is typically 20 to 30% too narrow, by our tests.", "With spin–orbit coupling a gap in r²SCAN+rVV10 is usually too narrow, so it needn't be nearer the real one than the gap without."], "caution": "Some of these results are doubtful; see the notes after them.", "values": {"host_band_gap_eV": 2.08, "p_type_limit_above_valence_band_eV": 0.27, "n_type_limit_below_conduction_band_eV": 0.29, "growth_for_these_limits": "the best for each doping"}, "structure": {"cell": {"a": 7.917, "b": 13.709, "c": 7.936, "beta": 109.59}, "sites": [["Mg", "4a", 0, 0.0827, 0], ["Mg", "4a", 0.0044, 0.2496, 0.5006], ["Hg", "4a", 0.0025, 0.4159, 0.9991], ["Te", "4a", 0.3739, 0.0854, 0.1207], ["Te", "4a", 0.3771, 0.253, 0.6286], ["Te", "4a", 0.3832, 0.4161, 0.128]], "relaxed_in": "r²SCAN+rVV10", "starting_structure": "a calculated one from the Alexandria database"}, "ground_state": {"method": "r²SCAN+rVV10", "program": "our DFT code", "energy_above_hull_meV_per_atom": 12, "magnetic_order": "none"}, "notes_on_the_results": {"notes": ["Aligned by the mean electrostatic potential, HSE06's valence-band top lies 0.25 eV below r²SCAN+rVV10's, and its conduction-band bottom 0.12 eV above r²SCAN+rVV10's, whose gap is 1.71 eV with the supercell's settings. These values leave out spin–orbit coupling, which narrows the ground state's gap by 0.24 eV. The chemical potentials are bounded by the crystal's competing phases, calculated in our DFT code with r²SCAN+rVV10 at 0 K. Any lower form of its own formula is ignored. These energies put the crystal 12 meV per atom above its competing phases of other formulas, which is within the functional's error, so it is taken as level with them, which narrows the chemical potentials' range or fixes them.", "p-type limit: 0.27 eV, counted from the valence-band top into the gap. With the Fermi level there, interstitial Mg (2+) costs nothing. By HSE06's edges that is too near the edge to tell whether p-type doping is hindered. This is with chemical potentials, counted from the elements at 0 K, of −1.97 eV for Mg, −0.23 eV for Hg and −0.09 eV for Te, in equilibrium with solid HgTe from the Materials Project, solid MgTe from the Materials Project and solid MgTe₂ from the Materials Project.", "In that growth, with the Fermi level at the valence-band top, the formation energies, in the order in which the donors would pin it, are −0.54 eV for interstitial Mg (2+), −0.33 eV for interstitial Hg (2+), 0.50 eV for Te on Mg (2+), 0.51 eV for the Te vacancy (2+), 0.52 eV for Hg on Te (2+), 0.71 eV for Te on Hg (2+), 1.70 eV for Mg on Te (4+), 1.61 eV for Mg on Te (2+), 2.42 eV for Mg on Te (3+, spin 1/2), 0.82 eV for interstitial Hg (+, spin 1/2), 0.92 eV for Te on Mg (+, spin 1/2), 1.05 eV for Te on Hg (+, spin 1/2) and 1.64 eV for Hg on Te (+, spin 1/2). Where a defect costs more at a greater charge, by these energies it never takes that charge with the Fermi level in the gap. Interstitial Mg (2+) has 4 Te at 2.78 to 2.82 Å, 2 Hg at 3.32 to 3.38 Å and 3 Mg at 3.37 Å.", "n-type limit: 0.29 eV, counted from the conduction-band bottom into the gap. With the Fermi level there, the Mg vacancy (2−) costs nothing. By HSE06's edges that is too near the edge to tell whether n-type doping is hindered. This is with chemical potentials, counted from the elements at 0 K, of −1.74 eV for Mg, 0.00 eV for Hg and −0.32 eV for Te, in equilibrium with elemental Hg, solid HgTe from the Materials Project and solid MgTe from the Materials Project.", "In that growth, with the Fermi level at the conduction-band bottom, the formation energies, in the order in which the acceptors would pin it, are −0.58 eV for the Mg vacancy (2−), −0.40 eV for the Hg vacancy (2−), 0.61 eV for the Te vacancy (2−), 1.18 eV for Hg on Te (2−), 0.93 eV for the Mg vacancy (−, spin 1/2), 2.20 eV for interstitial Te (2−), 1.11 eV for the Hg vacancy (−, spin 1/2), 1.56 eV for the Te vacancy (−, spin 1/2), 3.19 eV for Mg on Te (2−), 1.79 eV for Hg on Te (−, spin 1/2), 2.43 eV for interstitial Te (−, spin 1/2) and 3.09 eV for Mg on Te (−, spin 1/2). Where a defect costs more at a greater charge, by these energies it never takes that charge with the Fermi level in the gap. For Mg on Te (4−) and Hg on Te (4−) there is only a rough estimate from PBEsol, by which each would pin the Fermi level later. Around the Mg vacancy (2−), its 4 nearest Te (at first 2.78 Å away) move about 0.25 Å inwards.", "Te on Mg (4+), Te on Mg (3+), Te on Hg (4+), Te on Hg (3+), Hg on Te (4+) and Hg on Te (3+) are left out, since each doesn't hold that charge here, and takes electrons from the valence band or from distant atoms. Whether a defect holds a charge was tested only in PBEsol or r²SCAN, so a state that is left out might be held with the Fermi level between r²SCAN's band edge and HSE06's. A hole or an electron in a wide orbital that is made of a band's own states is taken to move with that band's edge from r²SCAN to HSE06. The formation energies above include that change, which is 0.25 eV for the Mg vacancy (−, spin 1/2) and 0.25 eV for the Hg vacancy (−, spin 1/2)."]}, "run_times": {"this_property": ["Our DFT code, r²SCAN single point, 2 runs (12 atoms): 13 s (3×3×3 k-mesh) and 30 s (96 k-points) on 4 vCPUs (AMD EPYC).", "Our DFT code, r²SCAN single point with band energies (12 atoms, 3×3×3 k-mesh, bands at 80 k-points): 18 s on 16 vCPUs (AMD EPYC).", "Our DFT code, r²SCAN single point with band energies, 4 runs (12 atoms): from 15 s (3×3×3 k-mesh, bands at 8 k-points) to 34 s (60 k-points, bands at 4 k-points) on 4 vCPUs (AMD EPYC), summing to 85 s.", "Our DFT code, HSE06 single point with band energies (12 atoms, 3×3×3 k-mesh, bands at 3 k-points): 2.5 min on 16 vCPUs (AMD EPYC).", "Our DFT code, r²SCAN DFPT Γ-point phonons, permittivity and Born charges with their ground state (12 atoms, 36 k-points, 6×6×6 k-mesh for the density and further k-points of its own for the field's response): 3.6 min on 16 vCPUs (AMD EPYC).", "pydefect, finite-size charge corrections, 108 runs: 2 to 3 s each on 4 vCPUs (AMD EPYC), summing to 4.8 min.", "Its runs, timed or not, include those on the perfect crystal, and any on an element, but not those behind its hull of competing phases."]}}